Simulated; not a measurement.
{"formula": "La3Pd6Cu2", "space_group": "Im-3m", "property": "relaxed structure and formation energy", "method": {"name": "r²SCAN", "program": "dft", "known_error": "On alloys and other crystals with few anions or none in our tests, it missed measured formation enthalpies by 0.05 eV per atom and volumes by 1.5% on average. Its competing phases and elements may have used any of our builds. Put on one zero, their energies agreed within 0.13 meV per atom in nine of ten, but about one magnetic run in fifty ended in another state."}, "notes": ["A learned potential took the relaxation's first steps, and DFT finished it. No distortion of lower symmetry was looked for, except any that an order of spins or orbitals brings, so the crystal may be unstable against one.", "The hull is built from a list of measured and predicted phases of these elements, in the same method. Most of those were relaxed by a learned potential and then loosely by DFT, which in a few left the potential's cell as it was.", "In our tests the cohesive energies of 22 transition metals missed by 0.4 eV per atom on average, and a compound carries its elements' errors in proportion.", "The states at the Fermi level are averaged over about 0.1 eV.", "The formation energy is relative to double hcp La, fcc Pd (ferromagnetic in r²SCAN, unlike the real metal; the moments lower that metal by about 10 meV per Pd atom) and fcc Cu.", "Our list of phases has no other structure of this formula, so none was compared."], "values": {"formation_energy_eV_per_atom": -0.665, "energy_above_hull_meV_per_atom": 54, "cohesive_energy_eV_per_atom": 4.68, "band_gap_eV": 0.0, "states_at_fermi_level_per_eV_per_atom": 0.28, "unenhanced_sommerfeld_coefficient_mJ_per_K2_per_mol_of_atoms": 0.66, "density_g_per_cm3": 8.91, "volume_Å3_per_atom": 20.04, "magnetic_order": "none", "dimensions_of_bonding": 3, "is_polar": false, "nearest_neighbours_Å": {"Pd–Cu": 2.64, "La–Pd": 2.98}, "neighbours": {"La": "8 Pd (4 at 2.98 and 4 at 3.19 Å), 4 Cu at 3.42 Å and 1 La at 3.83 Å", "Pd": "2 Cu at 2.64 Å, 6 Pd (4 at 2.77 and 2 at 3.24 Å) and 4 La (2 at 2.98 and 2 at 3.19 Å)", "Cu": "6 Pd at 2.64 Å and 6 La at 3.42 Å [icosahedron]"}, "lowest_mixture_of_other_formulas": [{"formula": "La3Pd5", "space_group": "Fdd2", "share_of_atoms": 0.433, "formation_energy_eV_per_atom": -0.879, "structure_is_by_analogy": true}, {"formula": "LaPd2Cu3", "space_group": "Cmmm", "share_of_atoms": 0.337, "formation_energy_eV_per_atom": -0.465, "structure_is_by_analogy": true}, {"formula": "La4Pd12Cu", "space_group": "Im-3m", "share_of_atoms": 0.23, "formation_energy_eV_per_atom": -0.788, "structure_is_by_analogy": true}], "energy_above_that_mixture_meV_per_atom": 54}, "structure": {"cell": {"a": 9.59}, "sites": [["La", "12e", 0.3002, 0, 0], ["Pd", "24h", 0, 0.3312, 0.3312], ["Cu", "8c", 0.25, 0.25, 0.25]], "relaxed_in": "r²SCAN", "before_relaxation": {"source": "a calculated one from the Alexandria database", "space_group": "Im-3m", "cell": {"a": 9.665}, "sites": [["La", "12e", 0.2998, 0, 0], ["Pd", "24h", 0, 0.3336, 0.3336], ["Cu", "8c", 0.25, 0.25, 0.25]]}}, "notes_on_the_results": {"notes": ["The relaxed crystal is itself among the listed phases, one from Alexandria.", "No lower state came from starting with parallel spins."]}, "run_times": {"relaxation_and_ground_state": ["The learned potential PET-MAD, first guess at the structure, which DFT may not use (22 atoms): 13 s on 4 vCPUs (AMD EPYC).", "r²SCAN single point, 3 runs (22 atoms): from 18 s (5×5×5 k-mesh, light settings) to 31 s (6×6×6 k-mesh) on 4 vCPUs (Intel Xeon), summing to 73 s.", "r²SCAN single point, 2 runs (22 atoms, 5×5×5 k-mesh, spin-polarised, light settings): 10 to 16 s each on 16 vCPUs (Intel Xeon).", "r²SCAN relaxation (22 atoms, 5×5×5 k-mesh, 6 steps): 21 s on 16 vCPUs (Intel Xeon).", "r²SCAN single point with band energies (22 atoms, 5×5×5 k-mesh, bands at 29 k-points): 25 s on 16 vCPUs (Intel Xeon).", "Together these used 25 vCPU-minutes."]}}